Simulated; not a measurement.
{"formula": "CdF2", "space_group": "Fm-3m", "property": "the thermal expansion, the Grüneisen parameter, and the volume and bulk modulus when warm", "method": {"name": "quasi-harmonic phonons, starting from the crystal as relaxed in r²SCAN", "program": "The DFT code; the learned potential PET-OMAD; the learned potential PET-MAD; the learned potential PET-OMat", "settings": {"functional": "r2SCAN", "axes": false}, "run_in": "r²SCAN", "by_quantity": ["bulk modulus: r²SCAN, Reuss's bound at 300 K", "Grüneisen parameter, linear thermal expansion: r²SCAN, quasi-harmonic to first order, at 300 K", "heat capacity: r²SCAN, quasi-harmonic to first order, at constant pressure, with the electrons' part, if any, at 300 K"], "in_general": "Phonons at a few wavevectors are calculated with the crystal pulled and pushed, after relaxing it in the chosen functional. Grüneisen's relation gives the expansion, at the volume of 0 K. Further anharmonicity and magnetic disorder are left out. For 50 simple crystals at 300 K, PBEsol and r²SCAN were typically 5–10% off measurement, and one time in ten a quarter off (Adachi, 2009; Corruccini and Gniewek, 1961; others). The DFT code gives the forces and stresses. Our own scripts take the compliance and the phonons by finite differences, and sum over the modes. Learned potentials, on structures that they relaxed, usually guide the choice of wavevectors and swelling.", "caveats": ["Learned potentials only chose its wavevectors and screened its stability.", "Here the full approximation takes each frequency as a straight line in the strain. In our test on seven cubic crystals, a fifth to a third of its rise over the first-order value came from that simplification.", "This first-order formula was chosen here over the full quasi-harmonic one because it matched measured expansions better, and this crystal may have been among those compared."]}, "caution": "Some of these results are doubtful; see the notes after them.", "values": {"mean_linear_thermal_expansion_at_300_K_by_r²SCAN_in_10⁻⁶/K": 18.7, "mean_linear_thermal_expansion_from_300_to_1000_K_by_r²SCAN_in_10⁻⁶/K": null, "mean_Grüneisen_parameter_at_300_K_by_r²SCAN": 2.17, "thermal_pressure_coefficient_at_300_K_by_r²SCAN_in_MPa/K": 6.12, "Reuss_bulk_modulus_at_300_K_by_r²SCAN_in_GPa": "103.9 (and 113.0 at 0 K without vibrations)", "heat_capacity_at_constant_pressure_at_300_K_by_r²SCAN_in_J/(K·mol_of_atoms)": 23.2, "volume_at_300_K_with_vibrations_by_r²SCAN_in_Å³_per_atom": "13.3 (and 13.04 without them)", "mean_linear_thermal_expansion_at_300_K_in_the_full_quasi-harmonic_approximation_by_r²SCAN_in_10⁻⁶/K": 21.3, "share_of_the_positive_part_of_the_expansion_at_300_K_that_modes_with_a_negative_Grüneisen_parameter_cancel_by_r²SCAN_in_%": 0}, "structure": {"cell": {"a": 5.388}, "sites": [["Cd", "4a", 0, 0, 0], ["F", "8c", 0.25, 0.25, 0.25]], "relaxed_in": "r²SCAN", "starting_structure": "a measured one from the Crystallography Open Database"}, "notes_on_the_results": {"notes": ["Thermal expansion, quasi-harmonic to first order, in the DFT code with r²SCAN. The phonons are frozen waves at 5 special wavevectors, in supercells of up to 12 atoms, with the crystal pulled and pushed by up to 0.8%. The wavevectors were chosen by the learned potentials PET-OMAD and PET-MAD, which give 21.5 and 19.2 × 10⁻⁶/K for the mean coefficient, on structures that the potentials relaxed and DFT didn't. In our tests such a set typically missed a denser one's mean coefficient by 1%, and one time in ten by 4%.", "At 300 K the mean linear coefficient is 18.7 × 10⁻⁶/K. The mean coefficient is 10.8 at 100 K, 16.8 at 200 K, 19.5 at 400 K, 19.9 at 500 K and 20.3 at 700 K. By 1000 K its mean length has changed by over 1.7%, beyond which this first-order theory isn't trusted. At face value, and if the crystal stays solid, it gives 20.4 at 1000 K, 20.5 at 1300 K and an average of 20.0 from 300 to 1000 K, which isn't counted as a result. The modes and the stiffness are kept as at 0 K, so a real crystal's coefficient usually rises further when hot.", "At 300 K the coefficient is the mean Grüneisen parameter, 2.17, times the heat capacity, 2.83 J/(K cm³), over three times the bulk modulus, 108.9 GPa by Reuss's bound, all at the volume that zero-point motion gives at 0 K. The first two multiply to the thermal pressure coefficient, by which the pressure rises at fixed volume: 6.12 MPa/K. The full quasi-harmonic approximation, which lets the crystal soften as it swells, gives 21.3 × 10⁻⁶/K, and in insulators tends to overshoot. Here the full approximation takes each frequency as a straight line in the strain. In our test on seven cubic crystals, a fifth to a third of its rise over the first-order value came from that simplification.", "The lowest third of the modes, at 110 cm⁻¹ on average and with 78% of their kinetic energy on Cd, have a Grüneisen parameter of 2.09, and add 6.5 × 10⁻⁶/K to the mean coefficient. For the middle third (211 cm⁻¹, 81% on F) those are 2.70 and 7.9, and for the highest (343 cm⁻¹, 97% on F) 1.65 and 4.3. In our test, a finer set of wavevectors typically moved such a parameter by under 0.1, but by up to 0.4, and a frequency by up to 6%. No mode at these wavevectors has a negative Grüneisen parameter.", "Zero-point motion changes the static crystal's volume by +0.92%, and warming to 300 K by a further +1.11%, which makes 13.30 Å³ per atom. That takes the bulk modulus from the static crystal's 113.0 GPa to 103.9. The heat capacity at 300 K is 22.4 J/(K·mol of atoms) at constant volume, and 23.2 at constant pressure.", "The calculated modes' frequencies follow, in cm⁻¹ at the volume of 0 K, with each one's Grüneisen parameter under an even pressure in brackets. At q = (1/4, 1/4, 1/4), which stands for 12.5% of the zone: 2 × 63 (0.73), 118 (2.25), 2 × 232 (2.72), 2 × 299 (1.90), 304 (1.60), 369 (1.35). At q = (1/2, 0, 0), which stands for 12.5% of the zone: 2 × 59 (2.61), 144 (1.35), 2 × 189 (3.26), 235 (2.33), 2 × 331 (1.78), 391 (1.30). At q = (3/4, 1/4, 1/4), which stands for 37.5% of the zone: 94 (1.44), 119 (1.26), 160 (3.24), 176 (2.56), 190 (3.14), 216 (2.40), 329 (1.84), 336 (1.66), 386 (1.40). At q = (1/2, 1/2, 0), which stands for 25.0% of the zone: 90 (1.14), 97 (3.02), 154 (1.87), 171 (3.22), 242 (2.28), 272 (2.13), 291 (2.14), 328 (1.46), 377 (1.47). At W, which stands for 12.5% of the zone: 112 (1.63), 119 (6.23), 124 (5.88), 2 × 153 (1.42), 2 × 277 (2.05), 363 (1.62), 392 (1.41). Here q is in the reciprocal axes of the conventional cell.", "In DFT the crystal is stable at the wavevectors that were calculated, near the volume that zero-point motion gives it, and hasn't been tested elsewhere. It is stable throughout the zone in the learned potentials PET-OMAD, PET-MAD and PET-OMat, on structures that the potentials relaxed and DFT didn't. Left out are defects, melting and other changes of phase, and any anharmonicity beyond the modes' shift with strain."], "on_the_method": {"caveats": ["The wavevectors were chosen by the learned potentials PET-OMAD and PET-MAD, which give 21.5 and 19.2 × 10⁻⁶/K for the mean coefficient, on structures that the potentials relaxed and DFT didn't. In our tests such a set typically missed a denser one's mean coefficient by 1%, and one time in ten by 4%.", "For the middle third (211 cm⁻¹, 81% on F) those are 2.70 and 7.9, and for the highest (343 cm⁻¹, 97% on F) 1.65 and 4.3. In our test, a finer set of wavevectors typically moved such a parameter by under 0.1, but by up to 0.4, and a frequency by up to 6%."]}}, "run_times": {"this_calculation": ["The learned potential PET-OMAD, relaxation, and quasi-harmonic phonons in supercells (3-atom unit cell): 35 s on 4 vCPUs (AMD EPYC).", "The learned potential PET-MAD, relaxation, and quasi-harmonic phonons in supercells (3-atom unit cell): 46 s on 4 vCPUs (AMD EPYC).", "The learned potential PET-OMat, relaxation, and quasi-harmonic phonons in supercells (3-atom unit cell): 28 s on 4 vCPUs (AMD EPYC).", "r²SCAN single point, 24 runs: from 1 s (3 atoms, 8×8×8 k-mesh) to 1.7 min (12 atoms, 72 k-points) on 4 vCPUs (Intel Xeon), summing to 20 min.", "Together these used 88 vCPU-minutes."]}}